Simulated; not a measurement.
{"formula": "Ag3AuSe2", "space_group": "I4_132", "property": "point defect", "of": {"defect": "Se vacancy"}, "method": {"name": "r²SCAN supercell at one k-point, searched from several starting structures in PBEsol, corrected for its size, and set against HSE06's band edges", "program": "VASP 6.6.1, with our DFT code for the band edges and the permittivity, and pydefect 0.10.1 for the correction", "known_error": "Seven anion vacancies' levels were 0.6 eV from measured ones on average; formation energies were 0.5 eV off for Schottky and Frenkel pairs, nearly all in halides, and a like calculation of neutral oxygen vacancies was 0.8 eV off."}, "notes": ["Only the nearest neighbours are listed, so longer bonds may be left out.", "The remaining notes are on the crystal's structure and ground state.", "r²SCAN puts Cu's and Ag's filled d levels too high, so such a compound's gap is typically 0.6 to 1.1 eV too narrow, and can close."], "caution": "Some of these results are doubtful; see the notes after them.", "values": {"host_band_gap_eV": 0.89, "stable_charges": [0], "further_charges_may_be_stable": true, "transition_levels": [], "formation_energy_with_fermi_level_at_valence_band_top_eV": {"0": 1.23}, "formation_energy_with_fermi_level_in_mid_gap_eV": 1.23, "growth_for_these_energies": {"favours_the_defect": "most", "chemical_potentials_from_elements_at_0_K_eV": {"Se": -0.33}, "in_equilibrium_with": ["solid Ag₃Au from the Materials Project"]}, "opposite_growth": {"chemical_potentials_from_elements_at_0_K_eV": {"Se": -0.05}, "in_equilibrium_with": ["solid Ag₂Se from the Materials Project", "solid AgAuSe₂ from Alexandria"], "adds_to_formation_energy_eV": 0.27}}, "structure": {"cell": {"a": 10.036}, "sites": [["Ag", "24f", 0.3708, 0, 0.25], ["Au", "8a", 0.125, 0.125, 0.125], ["Se", "16e", 0.2675, 0.2675, 0.2675]], "relaxed_in": "r²SCAN", "starting_structure": "a measured one from the Crystallography Open Database"}, "ground_state": {"method": "r²SCAN", "program": "our DFT code", "energy_above_hull_meV_per_atom": 0, "magnetic_order": "none"}, "notes_on_the_results": {"notes": ["Charges from +2 to 0 were calculated, in a supercell of 48 atoms whose images lie 10.0 Å apart. There, at one mean-value k-point, away from Γ, VASP relaxed five defect structures with PBEsol, and then, with r²SCAN, the best at each charge that the defect held. A relaxation stops, often at its first step in the second functional, once it is predicted to gain under 4 meV more in the first or 8 meV in the second, and that gain is counted. One that runs out of steps may have up to 50 meV left. The size correction (after Kumagai and Oba) uses a static permittivity of 21, from our DFT code's perturbation theory with r²SCAN. That functional gives this crystal a direct gap of only 0.43 eV, so the permittivity is a rough one, from a coarse k-mesh that avoids the points of high symmetry.", "Aligned by the mean electrostatic potential, HSE06's valence-band top lies 0.37 eV below r²SCAN's, and its conduction-band bottom 0.12 eV above r²SCAN's, whose gap is 0.40 eV with the supercell's settings. These values leave out spin–orbit coupling, which widens the ground state's gap by 0.02 eV. Unless it is said below, a deep level stays put while those edges move, so its depth changes by that edge's shift.", "The defect is neutral at every Fermi level, with no level in the gap.", "At a charge of 0, one Ag atom nearby moves 1.1 Å towards the site, and then has 2 Au at 2.73 to 3.05 Å, 1 Se at 2.74 Å and 4 Ag at 2.80 to 2.96 Å, while 2 other Ag atoms move 1.1 Å towards the site.", "No run was made at a negative charge, since the search stops where PBEsol shows no level of the defect's own for more electrons, so such a state isn't ruled out.", "The remaining notes are on the crystal's structure and ground state.", "The ground state's band edges weren't searched for again with spin–orbit coupling, so its gap with that may be too wide."]}, "run_times": {"this_property": ["Our DFT code, HSE06 single point, 2 runs (24 atoms, 3×3×3 k-mesh): 1.7 min each on 16 vCPUs (AMD EPYC).", "Our DFT code, r²SCAN single point with band energies (24 atoms, 32 k-points, bands at 4 k-points): 22 s on 4 vCPUs (AMD EPYC).", "Our DFT code, r²SCAN DFPT permittivity and Born charges with their ground state (24 atoms, 3×3×3 k-mesh): 12 min on 16 vCPUs (AMD EPYC).", "Our DFT code, r²SCAN DFPT Γ-point phonons with their ground state (24 atoms, 3×3×3 k-mesh): 35 min on 16 vCPUs (AMD EPYC).", "pydefect, finite-size charge corrections, 3 runs: 2 to 3 s each on 4 vCPUs (AMD EPYC), summing to 8 s.", "Its runs, timed or not, include those on the perfect crystal, and any on an element, but not those behind its hull of competing phases."]}}